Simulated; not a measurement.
{"subject": "2H-MoTe₂ with Zr on 4.17% of the Mo sites (5.4×10²⁰ cm⁻³)", "series": ["Dopants on 4.17% of the Mo sites of 2H-MoTe₂ (5.4×10²⁰ cm⁻³)", "Zr on Mo in 2H-MoTe₂"], "host": {"name": "2H-MoTe₂", "space_group": "P6_3/mmc", "conventional_vectors_ang": {"a": [3.542, 0.0, 0.0], "b": [-1.771, 3.068, 0.0], "c": [0.0, 0.0, 14.181]}, "about": "Its lattice was relaxed beforehand in our DFT code, with r²SCAN+rVV10. It's the bulk layered crystal, and not a monolayer. Where the cell has several layers, only one holds a dopant.", "conduction_edge_at": "0.58 of the way from Γ to K", "valence_edge_at": "Γ"}, "cell": {"about": "One neutral dopant in a periodic cell with the undoped lattice, so the dopants form an ordered array, all of them substitutional, with no pairs, clusters or compensating defects. It doesn't show whether so much can be dissolved, or how much of it would be active in a real sample. In particular, one neutral dopant can't form a negative DX centre by taking another's electron.", "formula": "Mo23Te48Zr", "nearest_dopants_apart_ang": 12.3, "vectors_ang": [[0.0, 12.271, 0.0], [-10.627, 6.135, 0.0], [0.0, 0.0, 14.181]]}, "structure": {"method": "r²SCAN+rVV10 in VASP 6.6.1 (our patched build), on a k-mesh of 3×3×3, through Γ, with our own optimiser. PBEsol first relaxed 6 starts with no symmetry in a cell of 72 atoms: the dopant on its site, with its neighbours moved out or in, with a bond broken in either of two ways, and shaken. r²SCAN+rVV10 then relaxed the lowest few there, each with the symmetry that it nearly had, and the best once more with no symmetry and a bond stretched. A form with less symmetry is taken only if it's lower by about 0.03 eV. In r²SCAN+rVV10, a dopant whose valence differs from the replaced atom's began with a moment, and unless one is given lost it, or was lower without it. A hybrid's own relaxation, which wasn't run, might trap a carrier that this leaves free.", "site": "Mo site, beside 6 Te", "point_group": "mm2", "keeps_the_site's_symmetry": false, "dopant's_move_ang": 0.03, "bonds_ang": ["Te 2.834", "Te 2.834", "Te 2.834", "Te 2.834", "Te 2.855", "Te 2.855"], "moment_bohr_magnetons": 1.97, "the_replaced_atom's_bonds_ang": ["Te 2.722", "Te 2.722", "Te 2.722", "Te 2.722", "Te 2.722", "Te 2.722"], "atoms_near_the_dopant_ang": ["Zr 0.000 0.000 0.000", "Te -1.872 -1.049 1.850", "Te -1.872 -1.049 -1.850", "Te 1.872 -1.049 1.850", "Te 1.872 -1.049 -1.850", "Te 0.000 2.193 1.829", "Te 0.000 2.193 -1.829", "Mo 1.789 -3.078 0.000", "Mo -1.789 -3.078 0.000", "Mo 3.638 -0.044 0.000", "Mo -3.639 -0.044 0.000", "Mo -1.769 3.225 0.000", "Mo 1.769 3.225 0.000"], "other_forms": [{"energy_over_it_eV": 0.05, "site": "Mo site, beside 6 Te", "point_group": "-6m2", "keeps_the_site's_symmetry": true, "dopant's_move_ang": 0.0, "bonds_ang": ["Te 2.840", "Te 2.840", "Te 2.840", "Te 2.840", "Te 2.840", "Te 2.840"], "moment_bohr_magnetons": 1.93}], "notes": ["Another site or form lies close, and the other methods might prefer it."]}, "lattice_strain": {"no_result": "It's left out, as this cell's k-mesh is too coarse. "}, "bands": {"method": "Each method is a self-consistent run in VASP 6.6.1 (our patched build) on the structure above, with a Gaussian smearing of 0.08 eV and no spin–orbit coupling. Our own script unfolds its orbitals by projecting them on the host's Bloch states. A doped cell's band edge is where most of the weight of the host's edge state has gone, so the dopant's own states may lie in the gap beyond it. Where the dopant splits degenerate states, an edge or valley is the mean of those that fold onto one k-point of the cell. Changes are from the same cell with no dopant, and an edge's own shift is against the mean potential at the cores of the host's atoms beyond the dopant's neighbours. A share on an atom is that of the weight within all the atoms' spheres. Carriers count as free where over half of their orbital (or 35%, if that gives a whole number of them) lies on the host's few states nearest the edge, or nearly all on its nearest dozen, and the edge itself holds some. Two filled orbitals that share one such state evenly count as one. The plane waves reach 330 eV, with the PAW files Mo_sv, Te_GW and Zr_sv. Levels are from the doped cell's valence edge, and their ranges are over the k-points that were run. The dopant's own are the states with over a quarter of their weight on it, within the energies that were looked at. For these levels, an edge that isn't well defined is taken as the undoped cell's, aligned by the potential at the cores, or, in a cell with no free carriers or partly filled band, as its lowest empty level, if that is higher.", "known_error": "Which of a dopant's carriers are bound, and its own levels, weren't checked against measurements, and one dopant in a cell can't be a mixture of charge states. Mo on 6.25% of In₂O₃'s In sites has no free electrons here in HSE06, though measured Mo-doped films have 2 to 5×10²⁰ cm⁻³. In our tests on F in ZnO and Al in Si, a cutoff of 620 eV with finer grids moved the meta-GGAs' change of gap, Fermi level and mass by at most 1%. For Al in 54 atoms of Si, a finer k-mesh moved HSE06's by 3%, 1% and under 1%. The array's shape matters. For 147 dopants in two shapes of cell, scaled to one concentration, r²SCAN's change of gap differed by a median of 0.012 eV (28% of it), and for one in ten by over 0.04 eV, or more than its own size. ", "r²SCAN, a meta-GGA": {"k_mesh": "3×3×3, through Γ", "spin": "It was started with a moment, and the array's moments are all parallel. An edge's level is the two spins' mean.", "outcome": "The dopant mixes so strongly with the host's valence band that its holes are neither clearly free nor clearly bound, so they are given no number, Fermi level or mass.", "moment_bohr_magnetons": {"cell": 1.97, "in_the_dopant's_sphere": 0.1, "in_its_neighbours'": -0.04}, "undoped_gap_eV": 0.878, "conduction_edge": {"shift_eV": 0.029, "weight_kept_percent": 92, "on_the_dopant_percent": 0.7, "split_in_the_majority_spin_between": [{"shift_eV": -0.207, "weight_percent": 15}, {"shift_eV": 0.004, "weight_percent": 35}, {"shift_eV": 0.062, "weight_percent": 41}], "minority_spin_over_majority_eV": 0.06}, "valence_edge": {"note": "It isn't well defined, since the dopant spreads its weight over levels that lie well apart.", "split_in_the_minority_spin_between": [{"shift_eV": -0.32, "weight_percent": 15}, {"shift_eV": 0.019, "weight_percent": 25}, {"shift_eV": 0.226, "weight_percent": 52}]}, "gap_between_the_cell's_filled_and_empty_bands_at_the_k_points_run_eV": 0.113, "next_valleys": [{"band": "conduction", "at": "K", "from_the_edge_when_undoped_eV": 0.139, "change_eV": 0.02}, {"band": "valence", "at": "K", "from_the_edge_when_undoped_eV": 0.071, "change_eV": null}], "impurity_bands_in_the_gap": [{"spin": "minority", "mean_eV": 0.18, "range_eV": [0.13, 0.26], "filled_percent": 2, "on_the_dopant_percent": 8, "on_its_neighbours_percent": 8, "can_hold_electrons": 2}, {"spin": "majority", "mean_eV": 0.8, "range_eV": [0.63, 0.9], "filled_percent": 0, "on_the_dopant_percent": 1, "on_its_neighbours_percent": 5, "can_hold_electrons": 1}], "energies_looked_at_eV": [-1.1, 1.8]}, "TASK, a meta-GGA made for band gaps": {"k_mesh": "3×3×3, through Γ", "spin": "It was started with a moment, and the array's moments are all parallel. An edge's level is the two spins' mean.", "outcome": "It gives no free carriers.", "moment_bohr_magnetons": {"cell": 2.0, "in_the_dopant's_sphere": 0.13, "in_its_neighbours'": -0.18}, "undoped_gap_eV": 1.085, "gap_change_eV": -0.07, "conduction_edge": {"shift_eV": 0.025, "weight_kept_percent": 91, "on_the_dopant_percent": 0.6, "split_in_the_majority_spin_between": [{"shift_eV": -0.386, "weight_percent": 7}, {"shift_eV": -0.05, "weight_percent": 21}, {"shift_eV": 0.015, "weight_percent": 51}], "minority_spin_over_majority_eV": 0.08}, "valence_edge": {"shift_eV": 0.095, "weight_kept_percent": 70, "on_the_dopant_percent": 3.0, "split_in_the_minority_spin_between": [{"shift_eV": -0.291, "weight_percent": 20}, {"shift_eV": -0.136, "weight_percent": 7}, {"shift_eV": 0.047, "weight_percent": 35}, {"shift_eV": 0.343, "weight_percent": 35}], "minority_spin_over_majority_eV": 0.203}, "gap_between_the_cell's_filled_and_empty_bands_at_the_k_points_run_eV": 0.248, "next_valleys": [{"band": "conduction", "at": "K", "from_the_edge_when_undoped_eV": 0.027, "change_eV": 0.025}, {"band": "valence", "at": "K", "from_the_edge_when_undoped_eV": 0.038, "change_eV": -0.039}], "impurity_bands_in_the_gap": [{"spin": "minority", "mean_eV": 0.23, "range_eV": [0.2, 0.3], "filled_percent": 0, "on_the_dopant_percent": 8, "on_its_neighbours_percent": 7, "can_hold_electrons": 2}, {"spin": "majority", "mean_eV": 0.73, "range_eV": [0.55, 0.82], "filled_percent": 0, "on_the_dopant_percent": 1, "on_its_neighbours_percent": 6, "can_hold_electrons": 1}], "energies_looked_at_eV": [-1.1, 1.9], "notes": ["The cell's own gap is narrower than that between these edges, since other states lie between them."]}, "LAK, a meta-GGA made for gaps and bonding": {"k_mesh": "3×3×3, through Γ", "spin": "It was started with a moment, and the array's moments are all parallel. An edge's level is the two spins' mean.", "outcome": "It gives no free carriers.", "moment_bohr_magnetons": {"cell": 2.0, "in_the_dopant's_sphere": 0.1, "in_its_neighbours'": -0.11}, "undoped_gap_eV": 0.942, "conduction_edge": {"shift_eV": 0.029, "weight_kept_percent": 92, "on_the_dopant_percent": 0.7, "split_in_the_majority_spin_between": [{"shift_eV": -0.274, "weight_percent": 12}, {"shift_eV": -0.011, "weight_percent": 28}, {"shift_eV": 0.052, "weight_percent": 49}], "minority_spin_over_majority_eV": 0.068}, "valence_edge": {"note": "It isn't well defined, since the dopant spreads its weight over levels that lie well apart.", "split_in_the_minority_spin_between": [{"shift_eV": -0.309, "weight_percent": 16}, {"shift_eV": -0.149, "weight_percent": 8}, {"shift_eV": 0.035, "weight_percent": 31}, {"shift_eV": 0.312, "weight_percent": 41}]}, "gap_between_the_cell's_filled_and_empty_bands_at_the_k_points_run_eV": 0.204, "next_valleys": [{"band": "conduction", "at": "K", "from_the_edge_when_undoped_eV": 0.172, "change_eV": 0.016}, {"band": "valence", "at": "K", "from_the_edge_when_undoped_eV": 0.025, "change_eV": null}], "impurity_bands_in_the_gap": [{"spin": "minority", "mean_eV": 0.29, "range_eV": [0.24, 0.36], "filled_percent": 0, "on_the_dopant_percent": 8, "on_its_neighbours_percent": 7, "can_hold_electrons": 2}, {"spin": "majority", "mean_eV": 0.8, "range_eV": [0.62, 0.89], "filled_percent": 0, "on_the_dopant_percent": 1, "on_its_neighbours_percent": 6, "can_hold_electrons": 1}], "energies_looked_at_eV": [-1.0, 1.8]}, "no_result": {"HSE06": "It wasn't run in this cell."}, "agreement": "The methods that give one agree on the number of free carriers."}, "run_times": ["PBEsol relaxation of a doped cell in VASP, 6 runs (72 atoms): 816 to 2,092 s each on 16 vCPUs (AMD EPYC, Intel Xeon).", "r²SCAN+rVV10 relaxation of a doped cell in VASP, 4 runs (72 atoms): 1,094 to 5,544 s each on 32 vCPUs (AMD EPYC, Intel Xeon).", "r²SCAN bands of the doped cell in VASP (72 atoms): 1,872 s on 32 vCPUs (Intel Xeon).", "r²SCAN bands of the undoped cell in VASP (72 atoms): 879 s on 32 vCPUs (AMD EPYC).", "r²SCAN bands of the undoped cell with carriers in a uniform background in VASP (72 atoms): 822 s on 32 vCPUs (Intel Xeon).", "TASK bands of the doped cell in VASP (72 atoms): 2,225 s on 32 vCPUs (AMD EPYC).", "TASK bands of the undoped cell in VASP (72 atoms): 557 s on 32 vCPUs (Intel Xeon).", "TASK bands of the undoped cell with carriers in a uniform background in VASP (72 atoms): 1,565 s on 32 vCPUs (Intel Xeon).", "LAK bands of the doped cell in VASP (72 atoms): 1,875 s on 32 vCPUs (Intel Xeon).", "LAK bands of the undoped cell in VASP (72 atoms): 1,133 s on 32 vCPUs (Intel Xeon).", "LAK bands of the undoped cell with carriers in a uniform background in VASP (72 atoms): 871 s on 32 vCPUs (Intel Xeon).", "r²SCAN+rVV10 stress of the doped cell in VASP (72 atoms): 5,724 s on 32 vCPUs (AMD EPYC).", "r²SCAN+rVV10 stress of the undoped cell in VASP (72 atoms): 2,081 s on 32 vCPUs (Intel Xeon)."]}